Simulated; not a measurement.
{"defect": "a vacancy of N", "place": "3.5 Å into the GaN from interface 2, the N face, (000-1), of GaN under Al₂SiO₅", "stack": "Al₂SiO₅ on GaN(0001)", "series": ["the N vacancy in a stack of Al₂SiO₅ on GaN(0001), by its depth at interface 2, the N face, (000-1), of GaN under Al₂SiO₅"], "model": "The clean cell has 275 atoms and is 11.5 × 11.5 Å in the plane. It repeats 13 Å of GaN and 11 Å of amorphous Al₂SiO₅, with no vacuum. The cell is a periodic stack of 13 Å of GaN(0001), at its own r²SCAN lattice in the plane, and 11 Å of amorphous Al₂SiO₅, of about 2.8 g/cm³. The channel's two faces have 14 Ga–O, 7 N–Al, 5 N–Si, 3 N–H and 1 Ga–H bonds. The film has just enough oxygen to close every shell. The learned potentials NEP89 and PET-MAD melted the film and cooled it over about 110 ps, with restraints that kept the faces' chosen bonds, the layers and a small dipole, and kept it from crystallising. It was chosen from several such quenches for a clean gap and a weak field in the channel, in r²SCAN. r²SCAN made and undid 12 defects in it, to let it settle, and relaxed its atoms and its period. A real interface has many local structures, and this is only one model.", "method": "Plane-wave PAW DFT in our DFT code, with waves that fade out about a cutoff of 510 eV and end at 561, the one k-point (¼, ¼, ¼) and 0.01 eV of Gaussian smearing. The meta-GGA r²SCAN and the screened hybrid HSE06 each relaxed all the atoms, at a fixed lattice. The learned potential PET-MAD, which knows no charge, relaxed 86 starts near this site and proposed 32 forms. Rough neutral single points, and then the relaxed states' orbitals, suggested which charges could be stable with the Fermi level between about -0.2 and 3.5 eV on HSE06's scale below. No charge past ±4 was tried, nor past ±2 in a cell that differs from the clean one only by an O atom or an added H. r²SCAN relaxed the likeliest forms, and some that were built by rule, with the charge +3, +2, +1, 0, −1, −2, −3 or −4. In each charge that it held, it also relaxed any new form among the lowest two that another learned potential found from those forms and 32 or more distortions. That search had two rounds, whose starts and forms are counted together, repeats included. The second had more and other distortions, and handed up to twice as many forms to r²SCAN. In the end, in the model of the images, one Gaussian and its dipole were replaced, unless that gave a lower energy, by three Gaussian charges of either sign, at the defect's centre and 4 Å above and below it, which add up to its own and are fitted to the far atoms' potential. The forms were then ranked again. HSE06 relaxed the lowest of them and further starts, with the charge +3, +2, +1, 0, −1 or −2. Each charge's lowest state was then solved again, in every functional, with a free spin and a search for lower electronic states. A charge counts only if it stays at the defect. Its periodic images are removed by this study's own solution of Komsa and Pasquarello's model, with a Gaussian charge and a fitted dipole between layers of calculated permittivity, lined up at the far atoms. As a check, HSE06 relaxed each state again in a cell of twice the area, without that search. A layer's band edges are calculated apart, in the same functional on a k-mesh, and lined up by the potential at its inner atoms. They are the bulk material's, and lack a thin layer's confinement, though a monolayer's are those of the lone sheet. A crystal's have r²SCAN's shift from spin–orbit coupling, which nothing else has, and a glass's lie in the tails of its bands. No energy has vibrations or temperature.", "known_errors": "Against 10 measured levels of dangling bonds at Si and SiC under SiO₂, HSE06 was 0.58 eV off on average (28% of the gap). That failed our check, as it did no better between like cases than predicting no change. On Si its +1/0 levels were on average 0.31 eV too low (28%), and its 0/−1 levels 0.13 eV too high (12%). On SiC those of a C adatom over a second-layer C, which may not be the measured centre, were 2.01 eV too high (62%). On the hollow site, which was tried afterwards, its +1/0 level was 0.43 eV too low (13%), and its 0/−1 level 0.92 eV too high (28%). Against 46 measured levels of main-group defects in bulk crystals, placed in the middle of such stacks' channels, HSE06 gave a value for 43, and was 0.13 eV off on average (7% of the gap). That missed our marks, but beat predicting no change between like cases. Against 24 measured levels of transition metals placed likewise, HSE06 was 0.18 eV off on average (13% of the gap). That passed our check. Against 9 measured levels in insulators, which are less surely assigned, HSE06 gave a value for 7, and was 0.54 eV off on average (8% of the insulator's calculated gap), mostly too low. That missed our marks, but beat predicting no change between like cases. Against 36 measured valence offsets at insulators, HSE06 was 0.73 eV off on average (36% of their size), mostly too low. That missed our marks, but beat predicting no change between like cases. HSE06's isotropic hyperfine couplings were a median of 22% from 9 measured ones. That missed our marks, but beat predicting no change between like cases. A 4×4 k-mesh moved r²SCAN's formation energies of seven defects by up to 0.03 eV (about 1%) in a stack on Si that is 12 Å wide, and a Si vacancy's by 0.18 eV (about 5%) in one of 11 Å. The search for forms had one round unless the method says two, and it can miss a lower one, above all in a glass. After one round, a harder search put some charge over 0.1 eV lower in r²SCAN in 18 of 70 random defects, by 0.55 eV on average (19% of those formation energies) and up to 1.3. After two, a third round did so in 8 of 50 others, by 0.47 eV on average (23% of those formation energies) and up to 1.0. A state with fewer than two unpaired electrons had our DFT code's light search for lower electronic states, and its standard one lowered none of 180 such states. In 139 defects, VASP's r²SCAN levels on the same structures differed by 0.02 eV on average (0.8% of the first layer's HSE06 gap).", "notes": ["In charge +1 the atoms ended in different forms in HSE06 and r²SCAN, so part of their difference is one of structure.", "In a cell of twice the area, charge +3 relaxed to other bonds, which is part of its change there.", "At a level outside the gap of GaN, one of the two charges would in time give its carrier to those bands. It stays at the defect here, since this thin cell's gap is wider or its own atoms hold it."], "conventions": "Edges, levels and orbitals count from each functional's own valence edge of GaN, where that layer comes nearest to the defect. A formation energy has the Fermi level there, and exchanges atoms with N₂ molecules. Atoms keep their numbers in the clean stack. The near atoms' places count from the defect's centre, with z across the layers. Each is at its periodic image nearest that, so a bond may cross the cell's edge. An IAO charge is an atom's charge in our DFT code's intrinsic atomic orbitals. A distortion includes any shift of whole layers against each other, which so small a cell can exaggerate.", "the_site_in_the_clean_stack_in_HSE06": {"atoms": [{"atom": "N37", "bonds_angstrom": ["Ga 1.932", "Ga 1.946", "Ga 1.948", "Ga 1.997"], "bond_angles_degrees": [108.1, 108.9, 109.1, 109.3, 109.8, 111.5], "iao_charge": -0.85}], "distances_between_its_neighbours_angstrom": [3.16, 3.16, 3.17, 3.19, 3.23, 3.25]}, "band_edges_eV": {"HSE06": {"GaN": {"valence": 0.0, "conduction": 3.21}, "amorphous Al₂SiO₅": {"valence": -0.95, "conduction": 4.77}}, "HISS": {"GaN": {"valence": 0.0, "conduction": 4.06}, "amorphous Al₂SiO₅": {"valence": -1.18, "conduction": 5.58}}, "TASK": {"GaN": {"valence": 0.0, "conduction": 3.11}, "amorphous Al₂SiO₅": {"valence": -0.77, "conduction": 5.75}}, "r²SCAN": {"GaN": {"valence": 0.0, "conduction": 2.36}, "amorphous Al₂SiO₅": {"valence": -0.7, "conduction": 3.92}}, "G₀W₀ from HSE06, in the bulk crystal, on HSE06's scale, with no like correction to the defect's levels": {"known_error": "G₀W₀'s edges aren't shown to be better than the hybrids'. It has no vertex terms or vibrations, its gap of Si is 1.41 eV, or 26% over the 1.12 measured at room temperature, and a start from r²SCAN made seven crystals' gaps 6 to 15% narrower.", "GaN": {"valence": -0.8, "conduction": 3.11}}}, "lowest held charges as the Fermi level rises through the gap of GaN": {"HSE06": ["+3", "+1"], "HISS": ["+3", "+1", "−1"], "TASK": ["+3", "+1", "−1"], "r²SCAN": ["+3", "+1"]}, "charge_transition_levels": [{"charges": "+3/+2", "eV": {"HSE06": 0.98, "HISS": 1.34, "TASK": 0.64, "r²SCAN": 0.53}, "against GaN": {"in the gap": ["HSE06", "HISS", "TASK", "r²SCAN"]}, "in_HSE06": {"both_charges_can_be_the_lowest": false, "mass_weighted_distortion_angstrom_root_u": 6.5, "note": "The two charges differ in their bonds, so the distortion and any relaxation energy include that rebonding, which may have a barrier.", "from the edges of GaN, eV": {"over_valence": 0.98, "under_conduction": 2.23}, "from the edges of amorphous Al₂SiO₅, eV": {"over_valence": 1.93, "under_conduction": 3.79}, "at the fixed atoms of charge +3": {"vertical_level_eV": 2.02, "relaxation_energy_eV": 1.04}, "at the fixed atoms of charge +2": {"vertical_level_eV": 0.0, "relaxation_energy_eV": 0.98}, "eV in a cell of twice the area": 0.94}}, {"charges": "+3/+1", "eV": {"HSE06": 0.96, "HISS": 1.34, "TASK": 0.54, "r²SCAN": 0.43}, "against GaN": {"in the gap": ["HSE06", "HISS", "TASK", "r²SCAN"]}, "in_HSE06": {"both_charges_can_be_the_lowest": true, "mass_weighted_distortion_angstrom_root_u": 9.0, "note": "The two charges differ in their bonds, so the distortion and any relaxation energy include that rebonding, which may have a barrier.", "from the edges of GaN, eV": {"over_valence": 0.96, "under_conduction": 2.25}, "from the edges of amorphous Al₂SiO₅, eV": {"over_valence": 1.91, "under_conduction": 3.81}, "eV in a cell of twice the area": 0.94}}, {"charges": "+2/+1", "eV": {"HSE06": 0.94, "HISS": 1.34, "TASK": 0.43, "r²SCAN": 0.32}, "against GaN": {"in the gap": ["HSE06", "HISS", "TASK", "r²SCAN"]}, "in_HSE06": {"both_charges_can_be_the_lowest": false, "mass_weighted_distortion_angstrom_root_u": 3.4, "from the edges of GaN, eV": {"over_valence": 0.94, "under_conduction": 2.27}, "from the edges of amorphous Al₂SiO₅, eV": {"over_valence": 1.89, "under_conduction": 3.83}, "at the fixed atoms of charge +2": {"vertical_level_eV": 1.89, "relaxation_energy_eV": 0.95}, "at the fixed atoms of charge +1": {"vertical_level_eV": 0.1, "relaxation_energy_eV": 0.84}, "eV in a cell of twice the area": 0.94}}, {"charges": "+1/0", "eV": {"HSE06": 3.29, "HISS": 3.95, "TASK": 2.83, "r²SCAN": 2.54}, "against GaN": {"over the conduction edge": ["HSE06", "r²SCAN"], "in the gap": ["HISS", "TASK"]}, "in_HSE06": {"both_charges_can_be_the_lowest": false, "mass_weighted_distortion_angstrom_root_u": 12.7, "note": "The two charges differ in their bonds, so the distortion and any relaxation energy include that rebonding, which may have a barrier.", "note_on_the_distortion": "Its largest move is O233's, about 7 Å from the defect, and may be a rearrangement of the stack's own. The atoms within 5 Å of the defect give 8.1 Å√u.", "from the edges of GaN, eV": {"over_valence": 3.29, "under_conduction": -0.08}, "from the edges of amorphous Al₂SiO₅, eV": {"over_valence": 4.24, "under_conduction": 1.47}, "at the fixed atoms of charge 0": {"vertical_level_eV": 2.25, "relaxation_energy_eV": 1.05}, "eV in a cell of twice the area": 3.28}}, {"charges": "+1/−1", "eV": {"HSE06": 3.22, "HISS": 3.78, "TASK": 2.75, "r²SCAN": 2.55}, "against GaN": {"over the conduction edge": ["HSE06", "r²SCAN"], "in the gap": ["HISS", "TASK"]}, "in_HSE06": {"both_charges_can_be_the_lowest": true, "mass_weighted_distortion_angstrom_root_u": 14.1, "note": "The two charges differ in their bonds, so the distortion and any relaxation energy include that rebonding, which may have a barrier.", "from the edges of GaN, eV": {"over_valence": 3.22, "under_conduction": -0.01}, "from the edges of amorphous Al₂SiO₅, eV": {"over_valence": 4.17, "under_conduction": 1.55}, "eV in a cell of twice the area": 3.21}}, {"charges": "0/−1", "eV": {"HSE06": 3.14, "HISS": 3.61, "TASK": 2.66, "r²SCAN": 2.56}, "against GaN": {"in the gap": ["HSE06", "HISS", "TASK"], "over the conduction edge": ["r²SCAN"]}, "in_HSE06": {"both_charges_can_be_the_lowest": false, "mass_weighted_distortion_angstrom_root_u": 3.4, "from the edges of GaN, eV": {"over_valence": 3.14, "under_conduction": 0.07}, "from the edges of amorphous Al₂SiO₅, eV": {"over_valence": 4.09, "under_conduction": 1.62}, "at the fixed atoms of charge 0": {"vertical_level_eV": 3.92, "relaxation_energy_eV": 0.78}, "at the fixed atoms of charge −1": {"vertical_level_eV": 2.3, "relaxation_energy_eV": 0.84}, "eV in a cell of twice the area": 3.15}}], "U = E(q+1) + E(q−1) − 2E(q), in eV, by q": {"+2": {"HSE06": -0.04, "HISS": 0.0, "TASK": -0.21, "r²SCAN": -0.22}, "+1": {"HSE06": 2.35, "HISS": 2.6, "TASK": 2.4, "r²SCAN": 2.22}, "0": {"HSE06": -0.15, "HISS": -0.33, "TASK": -0.16, "r²SCAN": 0.02}}, "charge_states": [{"charge": "+3", "formation_energy_eV": {"HSE06": -1.3, "HISS": -2.21, "r²SCAN": 0.62}, "in_HSE06": {"net_spin_moment_mu_B": 0, "atoms": [{"atom": "Ga49", "bonds_angstrom": {"N33": 1.854, "N64": 1.855, "N34": 1.862}, "bond_angles_degrees": [118.0, 118.2, 118.7], "iao_charge": 0.89, "iao_charge_in_the_clean_stack": 0.85}, {"atom": "Ga54", "bonds_angstrom": {"N42": 1.864, "N38": 1.866, "N69": 1.874}, "bond_angles_degrees": [116.4, 118.3, 120.4], "iao_charge": 0.89, "iao_charge_in_the_clean_stack": 0.85}, {"atom": "Ga53", "bonds_angstrom": {"N41": 1.906, "N36": 1.911, "N68": 1.998, "N8": 2.104}, "bond_angles_degrees": [84.8, 85.0, 104.0, 104.7, 126.5, 158.1], "iao_charge": 0.86, "iao_charge_in_the_clean_stack": 0.86}, {"atom": "Ga22", "bonds_angstrom": {"N8": 1.848, "N9": 1.905, "N4": 1.931, "O273": 1.999}, "bond_angles_degrees": [78.6, 89.6, 115.8, 118.5, 118.6, 120.7], "iao_charge": 0.9, "iao_charge_in_the_clean_stack": 0.85}, {"atom": "N8", "bonds_angstrom": {"Ga22": 1.848, "Ga21": 1.973, "Ga26": 1.999, "Ga53": 2.104}, "bond_angles_degrees": [90.0, 90.1, 111.4, 113.0, 115.8, 132.8], "iao_charge": -0.84, "iao_charge_in_the_clean_stack": -0.89}, {"atom": "Al177", "bonds_angstrom": {"O264": 1.677, "O242": 1.727, "O190": 1.746, "O273": 1.78}, "bond_angles_degrees": [90.7, 106.3, 108.4, 110.0, 111.4, 126.9], "iao_charge": 1.36, "iao_charge_in_the_clean_stack": 1.27}, {"atom": "N12", "bonds_angstrom": {"Ga30": 1.863, "Ga27": 1.869, "Ga26": 1.882}, "bond_angles_degrees": [109.3, 110.6, 111.2], "iao_charge": -0.89, "iao_charge_in_the_clean_stack": -0.92}, {"atom": "Al181", "bonds_angstrom": {"O213": 1.73, "O224": 1.733, "O242": 1.785, "O200": 1.873}, "bond_angles_degrees": [93.7, 95.2, 106.5, 108.7, 119.0, 125.8], "iao_charge": 1.33, "iao_charge_in_the_clean_stack": 1.29}], "distances_across_the_defect_angstrom": {"Ga53–Ga22": 3.62, "Ga49–Ga53": 3.73, "Ga54–Ga53": 3.74, "Ga49–Ga54": 3.86, "Ga54–Ga22": 3.92, "Ga49–Ga22": 3.97}, "new_bonds_angstrom": {"N8–Ga53": 2.1, "Ga22–O273": 2.0, "Al181–O200": 1.87, "O196–Al243": 2.26, "O217–Al271": 2.04}, "broken_bonds_angstrom": {"N8–Al177": 3.57, "N12–Al181": 2.61, "Al223–O233": 3.25, "O254–Al271": 3.3}, "largest_move_of_a_host_atom_angstrom": {"within 5 Å": 1.02, "beyond": 0.95}, "localised_orbitals": [{"eV": 1.84, "spin": "both", "filling": 0.0, "share_on_the_near_atoms": 0.83, "largest_shares": {"Ga49": 0.18, "Ga54": 0.17, "Ga53": 0.09, "N8": 0.07}}, {"eV": 3.98, "spin": "both", "filling": 0.0, "share_on_the_near_atoms": 0.43, "largest_shares": {"Ga49": 0.07, "Ga54": 0.07, "Ga53": 0.04, "Ga22": 0.03}}, {"eV": 4.08, "spin": "both", "filling": 0.0, "share_on_the_near_atoms": 0.39, "largest_shares": {"Ga53": 0.08, "Ga54": 0.06, "Ga49": 0.05, "N38": 0.03}}], "included_correction_for_periodic_images_eV": 1.3, "near_atoms_angstrom": {"Ga53": [1.56, -1.46, 0.5], "N8": [1.2, -1.12, -1.54], "Ga49": [-2.06, -0.62, 0.86], "Ga54": [0.63, 2.14, 0.8], "Ga22": [0.06, 0.02, -2.44], "N34": [-2.99, 0.77, 0.05], "N68": [1.34, -1.27, 2.48], "N33": [-2.12, -2.29, 0.06], "N38": [-0.82, 3.03, 0.02], "N69": [0.49, 1.78, 2.63], "N64": [-1.73, -0.52, 2.68], "N42": [2.3, 2.29, -0.02], "Ga82": [0.07, -0.03, 3.25], "N9": [0.58, 1.84, -2.67], "N4": [-1.79, -0.46, -2.72], "N36": [0.94, -3.23, 0.14], "N41": [3.3, -0.78, 0.14], "Ga21": [0.87, -3.05, -1.81], "Ga26": [3.13, -0.67, -1.81], "Ga27": [2.33, 2.27, -2.03], "O273": [0.0, -0.2, -4.43], "N12": [3.62, 1.01, -2.5], "O264": [1.79, -2.3, -4.21], "Al177": [1.49, -0.91, -5.1], "O242": [2.3, 0.61, -4.94], "Ga30": [5.31, 1.51, -1.89], "Al181": [3.99, 1.18, -5.08], "O213": [4.03, 2.88, -4.75], "O190": [1.21, -1.31, -6.77], "O224": [5.41, 0.23, -4.79], "O200": [4.34, 1.35, -6.91]}}, "change of HSE06's formation energy in a cell of twice the area, eV": 0.05, "higher_forms_without_the_electronic_search": {"r²SCAN": [{"eV_higher": 0.2, "net_spin_moment_mu_B": 0, "new_bonds_angstrom": {"N8–Ga53": 2.14, "Ga22–O273": 2.02, "O217–Al222": 2.12, "Al231–O256": 2.17}, "broken_bonds_angstrom": {"N8–Al177": 3.54, "Al178–O241": 2.69, "O219–Al222": 2.7}}, {"eV_higher": 0.92, "net_spin_moment_mu_B": 0, "new_bonds_angstrom": {"Ga22–O273": 2.04}, "broken_bonds_angstrom": {"N9–Al220": 3.23}}]}}, {"charge": "+2", "formation_energy_eV": {"HSE06": -0.32, "HISS": -0.86, "r²SCAN": 1.15}, "in_HSE06": {"net_spin_moment_mu_B": 1, "atoms": [{"atom": "Ga49", "bonds_angstrom": {"N64": 1.896, "N33": 1.907, "N34": 1.91}, "bond_angles_degrees": [111.6, 112.7, 113.2], "iao_charge": 0.73, "iao_charge_in_the_clean_stack": 0.85}, {"atom": "Ga54", "bonds_angstrom": {"N38": 1.906, "N69": 1.91, "N42": 1.925}, "bond_angles_degrees": [112.4, 112.9, 114.4], "iao_charge": 0.74, "iao_charge_in_the_clean_stack": 0.85}, {"atom": "Ga53", "bonds_angstrom": {"N36": 1.927, "N41": 1.932, "N68": 2.019, "N8": 2.149}, "bond_angles_degrees": [83.4, 83.5, 102.8, 103.1, 122.1, 166.0], "iao_charge": 0.81, "iao_charge_in_the_clean_stack": 0.86}, {"atom": "Ga22", "bonds_angstrom": {"N8": 1.844, "N9": 1.908, "N4": 1.931, "O273": 2.026}, "bond_angles_degrees": [77.4, 89.5, 112.8, 118.1, 118.5, 122.5], "iao_charge": 0.89, "iao_charge_in_the_clean_stack": 0.85}, {"atom": "N8", "bonds_angstrom": {"Ga22": 1.844, "Ga26": 1.951, "Ga21": 1.951, "Ga53": 2.149}, "bond_angles_degrees": [90.3, 90.4, 113.1, 116.7, 117.0, 124.5], "iao_charge": -0.84, "iao_charge_in_the_clean_stack": -0.89}, {"atom": "Al177", "bonds_angstrom": {"O264": 1.671, "O242": 1.727, "O190": 1.743, "O273": 1.769}, "bond_angles_degrees": [89.4, 108.7, 109.0, 109.8, 112.5, 125.1], "iao_charge": 1.36, "iao_charge_in_the_clean_stack": 1.27}, {"atom": "Al223", "bonds_angstrom": {"O254": 1.666, "O202": 1.741, "O236": 1.777, "O186": 1.872}, "bond_angles_degrees": [91.9, 104.4, 107.4, 111.1, 111.5, 129.8], "iao_charge": 1.4, "iao_charge_in_the_clean_stack": 1.37}, {"atom": "O233", "bonds_angstrom": {"Si205": 1.602, "Al230": 1.779}, "bond_angles_degrees": [161.6], "iao_charge": -0.89, "iao_charge_in_the_clean_stack": -0.86}], "distances_across_the_defect_angstrom": {"Ga49–Ga54": 3.34, "Ga49–Ga53": 3.39, "Ga54–Ga53": 3.42, "Ga53–Ga22": 3.54, "Ga54–Ga22": 3.71, "Ga49–Ga22": 3.72}, "new_bonds_angstrom": {"N8–Ga53": 2.15, "Ga22–O273": 2.03, "O217–Al271": 2.07}, "broken_bonds_angstrom": {"N8–Al177": 3.46, "Al223–O233": 3.28, "O254–Al271": 3.39}, "largest_move_of_a_host_atom_angstrom": {"within 5 Å": 0.93, "beyond": 0.97}, "hirshfeld_spins": {"Ga49": 0.21, "Ga54": 0.19, "N8": 0.08, "Ga53": 0.08}, "hyperfine_couplings_MHz": [{"atom": "Ga49", "isotope": "Ga-69", "isotropic": 338.3, "principal_values": [289.2, 289.7, 436.0]}, {"atom": "Ga54", "isotope": "Ga-69", "isotropic": 273.8, "principal_values": [229.2, 229.9, 362.2]}, {"atom": "Ga53", "isotope": "Ga-69", "isotropic": -36.2, "principal_values": [-45.7, -45.2, -17.7]}, {"atom": "N8", "isotope": "N-14", "isotropic": 18.6, "principal_values": [14.2, 14.2, 27.5]}], "localised_orbitals": [{"eV": 0.26, "spin": "up", "filling": 1.0, "share_on_the_near_atoms": 0.83, "largest_shares": {"Ga49": 0.19, "Ga54": 0.17, "N8": 0.08, "Ga53": 0.07}}, {"eV": 1.68, "spin": "down", "filling": 0.0, "share_on_the_near_atoms": 0.84, "largest_shares": {"Ga49": 0.2, "Ga54": 0.19, "Ga53": 0.09, "N8": 0.07}}, {"eV": 3.34, "spin": "up", "filling": 0.0, "share_on_the_near_atoms": 0.53, "largest_shares": {"Ga54": 0.14, "Ga49": 0.14, "N42": 0.04, "N33": 0.04}}, {"eV": 3.96, "spin": "up", "filling": 0.0, "share_on_the_near_atoms": 0.66, "largest_shares": {"Ga53": 0.19, "Ga22": 0.07, "Ga54": 0.06, "Ga49": 0.06}}], "included_correction_for_periodic_images_eV": 0.58, "near_atoms_angstrom": {"Ga49": [-1.8, -0.53, 0.78], "Ga54": [0.52, 1.88, 0.73], "Ga53": [1.47, -1.4, 0.49], "N8": [1.23, -1.16, -1.63], "Ga22": [0.03, -0.01, -2.42], "N33": [-2.12, -2.27, 0.07], "N34": [-3.01, 0.76, 0.06], "N68": [1.34, -1.28, 2.5], "N38": [-0.83, 3.02, 0.02], "N42": [2.26, 2.25, -0.01], "N69": [0.48, 1.78, 2.64], "N64": [-1.73, -0.52, 2.68], "Ga82": [0.06, -0.03, 3.26], "N9": [0.55, 1.81, -2.66], "N4": [-1.82, -0.48, -2.72], "N36": [0.92, -3.21, 0.13], "N41": [3.26, -0.77, 0.13], "Ga21": [0.87, -3.07, -1.81], "Ga26": [3.12, -0.72, -1.81], "O273": [-0.06, -0.22, -4.43], "O264": [1.76, -2.35, -4.23], "Al177": [1.43, -0.94, -5.07], "O242": [2.24, 0.57, -4.84], "O186": [1.36, 3.2, -5.24], "Si205": [2.79, 3.84, -4.6], "O190": [1.22, -1.33, -6.76], "O236": [0.7, 1.27, -6.89], "Al223": [1.14, 2.98, -7.09], "O233": [3.15, 5.07, -5.56], "O254": [2.65, 3.13, -7.79], "Al230": [3.44, -4.97, -6.61], "O202": [0.07, 3.8, -8.19]}}, "change of HSE06's formation energy in a cell of twice the area, eV": 0.01, "higher_forms_without_the_electronic_search": {"r²SCAN": [{"eV_higher": 0.26, "net_spin_moment_mu_B": 1, "new_bonds_angstrom": {"Ga22–O273": 2.07}}]}}, {"charge": "+1", "formation_energy_eV": {"HSE06": 0.62, "HISS": 0.48, "r²SCAN": 1.47}, "in_HSE06": {"net_spin_moment_mu_B": 0, "atoms": [{"atom": "Ga49", "bonds_angstrom": {"N64": 1.947, "N34": 1.968, "N33": 1.976}, "bond_angles_degrees": [104.5, 105.8, 107.7], "iao_charge": 0.59, "iao_charge_in_the_clean_stack": 0.85}, {"atom": "Ga54", "bonds_angstrom": {"N69": 1.959, "N38": 1.961, "N42": 2.0}, "bond_angles_degrees": [105.1, 107.5, 107.8], "iao_charge": 0.61, "iao_charge_in_the_clean_stack": 0.85}, {"atom": "Ga53", "bonds_angstrom": {"N36": 1.949, "N41": 1.952, "N68": 2.053, "N8": 2.194}, "bond_angles_degrees": [82.1, 82.1, 100.8, 101.1, 117.8, 173.8], "iao_charge": 0.78, "iao_charge_in_the_clean_stack": 0.86}, {"atom": "Ga22", "bonds_angstrom": {"N8": 1.833, "N9": 1.911, "N4": 1.933, "O273": 2.055}, "bond_angles_degrees": [76.8, 88.8, 109.9, 117.6, 118.7, 123.4], "iao_charge": 0.89, "iao_charge_in_the_clean_stack": 0.85}, {"atom": "N8", "bonds_angstrom": {"Ga22": 1.833, "Ga26": 1.921, "Ga21": 1.922, "Ga53": 2.194}, "bond_angles_degrees": [90.5, 90.7, 115.0, 117.1, 118.2, 118.3], "iao_charge": -0.88, "iao_charge_in_the_clean_stack": -0.89}, {"atom": "Al177", "bonds_angstrom": {"O264": 1.667, "O242": 1.727, "O190": 1.75, "O273": 1.768}, "bond_angles_degrees": [89.5, 107.2, 109.7, 111.5, 112.3, 125.0], "iao_charge": 1.36, "iao_charge_in_the_clean_stack": 1.27}, {"atom": "Al223", "bonds_angstrom": {"O254": 1.668, "O202": 1.745, "O236": 1.773, "O186": 1.868}, "bond_angles_degrees": [92.9, 103.8, 108.4, 110.6, 110.8, 129.6], "iao_charge": 1.4, "iao_charge_in_the_clean_stack": 1.37}, {"atom": "O233", "bonds_angstrom": {"Si205": 1.6, "Al230": 1.77}, "bond_angles_degrees": [163.0], "iao_charge": -0.9, "iao_charge_in_the_clean_stack": -0.86}], "distances_across_the_defect_angstrom": {"Ga49–Ga54": 2.9, "Ga49–Ga53": 3.1, "Ga54–Ga53": 3.13, "Ga53–Ga22": 3.44, "Ga54–Ga22": 3.53, "Ga49–Ga22": 3.55}, "new_bonds_angstrom": {"N8–Ga53": 2.19, "Ga22–O273": 2.06, "O217–Al271": 2.08}, "broken_bonds_angstrom": {"N8–Al177": 3.38, "Al223–O233": 3.22, "O254–Al271": 3.37}, "largest_move_of_a_host_atom_angstrom": {"within 5 Å": 0.85, "beyond": 0.91}, "localised_orbitals": [{"eV": 0.37, "spin": "both", "filling": 1.0, "share_on_the_near_atoms": 0.81, "largest_shares": {"Ga49": 0.17, "Ga54": 0.16, "N8": 0.12, "Ga53": 0.06}}, {"eV": 4.1, "spin": "both", "filling": 0.0, "share_on_the_near_atoms": 0.59, "largest_shares": {"Ga53": 0.15, "Ga49": 0.08, "Ga54": 0.07, "Ga22": 0.05}}, {"eV": 4.21, "spin": "both", "filling": 0.0, "share_on_the_near_atoms": 0.47, "largest_shares": {"Ga54": 0.1, "Ga53": 0.09, "Ga49": 0.08, "N38": 0.03}}], "included_correction_for_periodic_images_eV": 0.14, "near_atoms_angstrom": {"Ga49": [-1.58, -0.43, 0.73], "Ga54": [0.43, 1.66, 0.69], "Ga53": [1.39, -1.31, 0.48], "Ga22": [0.03, -0.01, -2.4], "N8": [1.25, -1.19, -1.7], "N33": [-2.1, -2.23, 0.08], "N34": [-3.0, 0.76, 0.08], "N38": [-0.83, 3.02, 0.04], "N68": [1.35, -1.28, 2.54], "N42": [2.22, 2.24, 0.01], "N69": [0.48, 1.77, 2.65], "N64": [-1.72, -0.51, 2.67], "N9": [0.54, 1.81, -2.64], "Ga82": [0.06, -0.03, 3.27], "N36": [0.91, -3.17, 0.14], "N4": [-1.82, -0.47, -2.72], "N41": [3.23, -0.76, 0.14], "Ga21": [0.88, -3.07, -1.81], "Ga26": [3.12, -0.73, -1.81], "O273": [-0.06, -0.22, -4.44], "O264": [1.81, -2.35, -4.27], "Al177": [1.43, -0.94, -5.07], "O242": [2.24, 0.57, -4.84], "O186": [1.35, 3.18, -5.24], "Si205": [2.78, 3.82, -4.6], "O190": [1.22, -1.33, -6.76], "O236": [0.69, 1.26, -6.93], "Al223": [1.15, 2.97, -7.08], "O233": [3.12, 5.03, -5.6], "O254": [2.65, 3.11, -7.8], "Al230": [3.44, -4.99, -6.6], "O202": [0.08, 3.8, -8.19]}}, "change of HSE06's formation energy in a cell of twice the area, eV": 0.01, "higher_forms_without_the_electronic_search": {"HSE06": [{"eV_higher": 0.07, "net_spin_moment_mu_B": 0, "new_bonds_angstrom": {"Ga22–O273": 2.11}}], "r²SCAN": [{"eV_higher": 0.07, "net_spin_moment_mu_B": 0, "new_bonds_angstrom": {"N8–Ga53": 2.21, "Ga22–O273": 2.08}, "broken_bonds_angstrom": {"N8–Al177": 3.38, "Al223–O233": 2.92}}]}}, {"charge": "0", "formation_energy_eV": {"HSE06": 3.92, "HISS": 4.43, "r²SCAN": 4.01}, "in_HSE06": {"net_spin_moment_mu_B": 1, "atoms": [{"atom": "Ga49", "bonds_angstrom": {"N33": 1.953, "N34": 1.958, "N64": 2.006}, "bond_angles_degrees": [103.9, 105.2, 108.4], "iao_charge": 0.58, "iao_charge_in_the_clean_stack": 0.85}, {"atom": "Ga54", "bonds_angstrom": {"N69": 1.963, "N42": 1.968, "N38": 1.986}, "bond_angles_degrees": [105.0, 105.1, 111.5], "iao_charge": 0.61, "iao_charge_in_the_clean_stack": 0.85}, {"atom": "Ga53", "bonds_angstrom": {"N41": 1.948, "N68": 1.956, "N36": 1.993}, "bond_angles_degrees": [105.4, 106.8, 108.8], "iao_charge": 0.63, "iao_charge_in_the_clean_stack": 0.86}, {"atom": "Ga22", "bonds_angstrom": {"N8": 1.909, "N9": 1.934, "N4": 1.988}, "bond_angles_degrees": [107.0, 111.8, 116.9], "iao_charge": 0.67, "iao_charge_in_the_clean_stack": 0.85}], "distances_across_the_defect_angstrom": {"Ga54–Ga53": 2.93, "Ga49–Ga53": 3.03, "Ga49–Ga22": 3.07, "Ga49–Ga54": 3.08, "Ga53–Ga22": 3.27, "Ga54–Ga22": 3.34}, "largest_move_of_a_host_atom_angstrom": {"within 5 Å": 0.17, "beyond": 0.08}, "hirshfeld_spins": {"Ga22": 0.16, "Ga54": 0.14, "Ga49": 0.12, "Ga53": 0.1}, "hyperfine_couplings_MHz": [{"atom": "Ga54", "isotope": "Ga-69", "isotropic": 894.8, "principal_values": [858.9, 861.0, 964.6]}, {"atom": "Ga22", "isotope": "Ga-69", "isotropic": 658.6, "principal_values": [616.7, 619.3, 739.9]}, {"atom": "Ga49", "isotope": "Ga-69", "isotropic": 544.5, "principal_values": [514.9, 518.3, 600.2]}, {"atom": "Ga53", "isotope": "Ga-69", "isotropic": 405.3, "principal_values": [380.5, 382.7, 452.8]}], "localised_orbitals": [{"eV": -0.07, "spin": "up", "filling": 1.0, "share_on_the_near_atoms": 0.68, "largest_shares": {"Ga49": 0.1, "Ga54": 0.09, "Ga53": 0.09, "Ga22": 0.05}}, {"eV": 0.2, "spin": "down", "filling": 1.0, "share_on_the_near_atoms": 0.77, "largest_shares": {"Ga49": 0.13, "Ga53": 0.12, "Ga54": 0.11, "Ga22": 0.06}}, {"eV": 2.53, "spin": "up", "filling": 1.0, "share_on_the_near_atoms": 0.82, "largest_shares": {"Ga22": 0.15, "Ga54": 0.14, "Ga49": 0.12, "Ga53": 0.1}}, {"eV": 3.73, "spin": "down", "filling": 0.0, "share_on_the_near_atoms": 0.68, "largest_shares": {"Ga54": 0.13, "Ga49": 0.11, "Ga22": 0.11, "Ga53": 0.08}}, {"eV": 4.3, "spin": "up", "filling": 0.0, "share_on_the_near_atoms": 0.57, "largest_shares": {"Ga53": 0.12, "Ga49": 0.09, "Ga54": 0.09, "Ga22": 0.05}}, {"eV": 4.4, "spin": "down", "filling": 0.0, "share_on_the_near_atoms": 0.55, "largest_shares": {"Ga53": 0.13, "Ga54": 0.1, "Ga49": 0.08, "N38": 0.04}}], "included_correction_for_periodic_images_eV": 0.0, "near_atoms_angstrom": {"Ga49": [-1.64, -0.49, 0.56], "Ga53": [1.32, -1.14, 0.68], "Ga54": [0.54, 1.68, 0.71], "Ga22": [-0.1, -0.08, -2.06], "N38": [-0.81, 2.98, 0.06], "N9": [0.48, 1.7, -2.55], "N36": [0.89, -2.98, 0.05], "N8": [1.32, -1.27, -2.52], "N64": [-1.7, -0.49, 2.56], "N34": [-3.05, 0.77, 0.04], "N33": [-2.2, -2.29, 0.04], "N41": [3.12, -0.74, 0.06], "N68": [1.35, -1.27, 2.64], "N42": [2.26, 2.34, 0.0], "N69": [0.48, 1.81, 2.66], "Ga82": [0.04, 0.02, 3.27], "N4": [-1.9, -0.49, -2.79]}}, "change of HSE06's formation energy in a cell of twice the area, eV": 0.0}, {"charge": "−1", "formation_energy_eV": {"HSE06": 7.06, "HISS": 8.04, "r²SCAN": 6.57}, "in_HSE06": {"net_spin_moment_mu_B": 0, "atoms": [{"atom": "Ga49", "bonds_angstrom": {"N33": 1.966, "N34": 1.972, "N64": 2.111, "Ga22": 2.699}, "bond_angles_degrees": [97.9, 98.4, 99.4, 100.7, 109.6, 148.2], "iao_charge": 0.53, "iao_charge_in_the_clean_stack": 0.85}, {"atom": "Ga54", "bonds_angstrom": {"N42": 1.984, "N69": 1.984, "N38": 2.051, "Ga53": 2.714}, "bond_angles_degrees": [97.8, 98.4, 101.2, 101.8, 111.6, 144.7], "iao_charge": 0.54, "iao_charge_in_the_clean_stack": 0.85}, {"atom": "Ga53", "bonds_angstrom": {"N41": 1.959, "N68": 1.974, "N36": 2.069, "Ga54": 2.714}, "bond_angles_degrees": [96.4, 96.9, 101.6, 103.3, 109.8, 146.3], "iao_charge": 0.56, "iao_charge_in_the_clean_stack": 0.86}, {"atom": "Ga22", "bonds_angstrom": {"N8": 1.964, "N9": 1.994, "N4": 2.051, "Ga49": 2.699}, "bond_angles_degrees": [85.7, 99.5, 107.3, 112.1, 124.3, 125.9], "iao_charge": 0.53, "iao_charge_in_the_clean_stack": 0.85}], "distances_across_the_defect_angstrom": {"Ga49–Ga22": 2.7, "Ga54–Ga53": 2.71, "Ga49–Ga53": 3.03, "Ga49–Ga54": 3.08, "Ga53–Ga22": 3.15, "Ga54–Ga22": 3.22}, "new_bonds_angstrom": {"Ga22–Ga49": 2.7, "Ga53–Ga54": 2.71}, "largest_move_of_a_host_atom_angstrom": {"within 5 Å": 0.33, "beyond": 0.23}, "localised_orbitals": [{"eV": 0.21, "spin": "both", "filling": 1.0, "share_on_the_near_atoms": 0.67, "largest_shares": {"Ga49": 0.09, "Ga54": 0.08, "Ga53": 0.08, "Ga22": 0.07}}, {"eV": 2.58, "spin": "both", "filling": 1.0, "share_on_the_near_atoms": 0.84, "largest_shares": {"Ga22": 0.15, "Ga54": 0.14, "Ga49": 0.12, "Ga53": 0.12}}, {"eV": 4.75, "spin": "both", "filling": 0.0, "share_on_the_near_atoms": 0.4, "largest_shares": {"Ga53": 0.07, "Ga49": 0.07, "Ga54": 0.05, "Ga22": 0.04}}, {"eV": 4.94, "spin": "both", "filling": 0.0, "share_on_the_near_atoms": 0.59, "largest_shares": {"Ga54": 0.1, "Ga49": 0.1, "Ga53": 0.09, "Ga22": 0.06}}], "included_correction_for_periodic_images_eV": 0.11, "near_atoms_angstrom": {"Ga49": [-1.62, -0.49, 0.39], "Ga53": [1.35, -1.02, 0.72], "Ga54": [0.62, 1.6, 0.74], "Ga22": [-0.19, -0.1, -1.87], "N9": [0.46, 1.67, -2.49], "N64": [-1.67, -0.48, 2.5], "N38": [-0.78, 2.95, 0.09], "N36": [0.9, -2.92, 0.06], "N8": [1.28, -1.23, -2.5], "N34": [-3.09, 0.78, 0.02], "N33": [-2.22, -2.32, 0.02], "N41": [3.17, -0.73, 0.06], "Ga82": [0.05, 0.02, 3.26], "N68": [1.38, -1.27, 2.68], "N42": [2.3, 2.37, 0.02], "N69": [0.49, 1.83, 2.71], "N4": [-1.94, -0.49, -2.86]}}, "change of HSE06's formation energy in a cell of twice the area, eV": 0.0, "higher_forms_without_the_electronic_search": {"r²SCAN": [{"eV_higher": 0.49, "net_spin_moment_mu_B": 0, "new_bonds_angstrom": {"Ga22–Ga53": 2.71, "Ga49–Ga54": 2.63}}]}}], "to_add_to_HSE06's_formation_energies_eV": {"with N from GaN that is in equilibrium with the element Ga": -1.12}, "charges_tried_and_not_held": {"HSE06": {"−2": "an electron lay in the stack's own empty states, wholly or in part"}, "r²SCAN": {"−4": "an electron lay in the stack's own empty states, wholly or in part"}}, "agreement_of_the_functionals": {"formation_energies_of_one_sign": "3 of 5"}, "run_times": ["r²SCAN relaxation in our DFT code, 33 runs (274 to 275 atoms): 123 to 2,969 s each on 16 vCPUs (AMD EPYC, AMD EPYC 9755, Intel Xeon, Intel Xeon 6975P-C, Intel Xeon Platinum 8259CL).", "search of the defect's forms with the learned potential PET-MAD, 2 runs (274 atoms): 297 to 397 s each on 16 vCPUs (AMD EPYC).", "r²SCAN single point with a search for lower states in our DFT code, 7 runs (274 to 275 atoms): 134 to 517 s each on 16 vCPUs (AMD EPYC, Intel Xeon).", "r²SCAN rough single points on the proposed forms in our DFT code, 4 runs (274 atoms): 115 to 194 s each on 16 vCPUs (AMD EPYC, Intel Xeon).", "relaxations with a learned potential, and not DFT, 10 runs (274 atoms): 6 to 14 s each on one shared H100.", "HSE06 relaxation in our DFT code, 5 runs (274 to 275 atoms): 426 to 1,551 s each on 16 vCPUs (AMD EPYC, Intel Xeon).", "HSE06 single point with a search for lower states in our DFT code (275 atoms): 43 s on one H200.", "HSE06 relaxation in our DFT code, 3 runs (274 atoms): 398 to 680 s each on 32 vCPUs (AMD EPYC).", "HSE06 single point with a search for lower states in our DFT code, 12 runs (274 atoms): 661 to 1,738 s each on 32 vCPUs (AMD EPYC, Intel Xeon).", "HISS single point with a search for lower states in our DFT code, 5 runs (274 atoms): 759 to 1,634 s each on 32 vCPUs (AMD EPYC, Intel Xeon).", "HISS single point with a search for lower states in our DFT code (275 atoms): 75 s on one H100.", "TASK single point with a search for lower states in our DFT code, 6 runs (274 to 275 atoms): 131 to 558 s each on 16 vCPUs (AMD EPYC, Intel Xeon).", "HSE06 relaxation in our DFT code (550 atoms): 34 s on one H200.", "HSE06 relaxation in our DFT code, 5 runs (549 atoms): 43 to 86 s each on one H100."]}